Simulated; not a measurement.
{"formula": "(NH4)2PO2NH2S", "space_group": "P-1", "property": "refractive index and optical absorption", "method": {"name": "r²SCAN+rVV10 by independent particles, moved to HSE06's gap, without excitons, local fields, phonons or spin–orbit coupling", "program": "dft", "known_error": "In our tests on three crystals of molecules or rare-gas atoms the refractive index was 6 to 9% too high, partly because their relaxed cells are denser than the measured ones."}, "notes": ["The onsets rest on HSE06's gap, which is too narrow in such crystals, and leave out excitons, which lower a real edge and so take back much of that error, or reverse it. In our two tests, that gap lay 0.3 and 0.4 eV above the measured edge of absorption.", "The remaining notes are on the crystal's structure and ground state.", "In a crystal of molecules, the gap in r²SCAN+rVV10 was typically 35 to 45% narrower than by G₀W₀ in our tests."], "values": {"refractive_index_at_long_wavelengths": 1.66, "electronic_permittivity": 2.75, "refractive_index_at_589_nm": 1.68, "refractive_index_at_589_nm_by_polarisation": {"at 31° from b": 1.65, "at 50° from c": 1.65, "at 42° from a": 1.74}, "birefringence_at_long_wavelengths": 0.083, "birefringence_at_589_nm": 0.092, "abbe_number": 44, "onset_of_direct_absorption_at_1_per_μm_eV": 5.75, "onset_above_band_gap_eV": 0.4, "onset_of_direct_absorption_at_10_per_μm_eV": 6.73, "direct_absorption_at_589_nm_per_μm": 0, "efficiency_of_an_ideal_solar_cell_0.5_μm_thick_by_direct_absorption_percent": 0.0}, "structure": {"cell": {"a": 6.534, "b": 6.896, "c": 7.423, "alpha": 94.17, "beta": 107.76, "gamma": 89.16}, "sites": [["P", "2i", 0.1625, 0.2984, 0.237], ["O", "2i", 0.156, 0.2182, 0.4223], ["O", "2i", 0.2374, 0.5097, 0.259], ["N", "2i", 0.0963, 0.702, 0.8999], ["N", "2i", 0.2317, 0.8293, 0.5054], ["N", "2i", 0.3607, 0.4042, 0.7741], ["H", "2i", 0.0945, 0.8083, 0.5456], ["H", "2i", 0.1599, 0.8395, 0.9355], ["H", "2i", 0.1174, 0.6395, 0.0254], ["H", "2i", 0.2183, 0.9625, 0.4469], ["H", "2i", 0.2413, 0.7141, 0.41], ["H", "2i", 0.2809, 0.3376, 0.6408], ["H", "2i", 0.2729, 0.5222, 0.8056], ["H", "2i", 0.3667, 0.8347, 0.6246], ["H", "2i", 0.3728, 0.3062, 0.8766], ["H", "2i", 0.4876, 0.5522, 0.2266], ["S", "2i", 0.3471, 0.1256, 0.1168]], "relaxed_in": "r²SCAN+rVV10", "starting_structure": "a measured one from the Crystallography Open Database"}, "ground_state": {"method": "r²SCAN+rVV10", "program": "dft", "energy_above_hull_meV_per_atom": 0, "magnetic_order": "none"}, "notes_on_the_results": {"notes": ["Every transition is moved up by 0.95 eV, which makes the least direct gap 5.42 eV, as in HSE06. The band gap in HSE06 is 5.35 eV, and without phonons nothing is absorbed between the two.", "The transition across r²SCAN+rVV10's least direct gap, at Γ, is forbidden or nearly so: its Kane energy 2|p|²/m is under 0.01 eV. The first transition at that point whose mean Kane energy is 1 eV or more lies 1.27 eV higher.", "Direct absorption that is under 1 per μm, but can still matter in a thick piece, begins at the least direct gap of 5.42 eV.", "Some polarisation reaches 1 per μm at 5.65 eV, and at 6.32 eV all of them do, a spread of 0.67 eV. The first polarisation lies at 41° from a and the last at 47° from a, 89° apart.", "Up to 12 eV, the mean ε₂, smoothed by 0.1 eV, has a peak of 4.3 at 8.1 eV."]}, "run_times": {"this_property": ["HSE06 single point with band energies (34 atoms, 18 k-points, bands at 6 k-points): 18 s on 16 vCPUs (AMD EPYC).", "r²SCAN+rVV10 single point with independent-particle optics (34 atoms, 60 k-points, 128 bands, k·p interpolation between the k-points): 22 s on 16 vCPUs (AMD EPYC).", "r²SCAN+rVV10 single point with independent-particle optics (34 atoms, 60 k-points, 1 k-point for the optics, 51 empty bands): 18 s on 16 vCPUs (AMD EPYC).", "Together these used 15 vCPU-minutes."]}}